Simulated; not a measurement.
{"formula": "Sc6FeBi2", "space_group": "P-62m", "property": "Bader charges", "method": {"name": "r²SCAN, with Bader's analysis of the density", "program": "our DFT code", "known_error": "In our tests on over 100 crystals, our DFT code's and VASP's mean charges of an element differed by 0.01 e in the median, and by about 0.3 e at most, in perchlorates, where our DFT code's match a calculation with all the electrons."}, "notes": ["Sites are numbered by element in the order of the structure's list, and are given only where an element's atoms differ by 0.05 e or more.", "A Bader charge is not an oxidation state: in a salt it's usually smaller, and in an alloy it also counts how the atoms share the space.", "Our own script averages the atoms' charges, and gives any maximum of the density on a bond between two like atoms of a non-metal or metalloid to those atoms.", "Electrons between the atoms, as in an electride, count as an atom's unless the density has a maximum there.", "The values leave out spin–orbit coupling.", "The remaining notes are on the crystal's structure and ground state.", "r²SCAN puts the magnetic metals Cr, Fe and Co too low in energy beside many of their compounds, so one that has been made can seem unstable, most of all where that element is among its competing phases.", "r²SCAN can give a metal moments that are too large, or that the real one lacks, and can choose the wrong order."], "caution": "The crystal's structure or ground state is in some doubt; see the notes after the results.", "values": {"mean_charges_e": {"Sc": 1.26, "Fe": -3.45, "Bi": -2.06}, "charges_of_unlike_sites_e": {"Sc1": 1.31, "Sc2": 1.21}, "mean_basin_volumes_Å3": {"Sc": 14.4, "Fe": 38.2, "Bi": 41.4}}, "structure": {"cell": {"a": 7.759, "c": 3.985}, "sites": [["Sc", "3f", 0.3849, 0, 0], ["Sc", "3g", 0.7674, 0, 0.5], ["Fe", "1a", 0, 0, 0], ["Bi", "2d", "1/3", "2/3", 0.5]], "relaxed_in": "r²SCAN", "starting_structure": "a calculated one, made by putting other elements into a structure from the Materials Project or the Crystallography Open Database and relaxing it with the learned potential PET-OMat"}, "ground_state": {"method": "r²SCAN", "program": "our DFT code", "energy_above_hull_meV_per_atom": 11, "magnetic_order": "ferromagnetic", "kind_of_order_is_decided_in_this_method": false}, "notes_on_the_results": {"notes": ["The remaining notes are on the crystal's structure and ground state.", "The magnetic order is undecided, since the lowest states are too close to rank with confidence."]}, "run_times": {"this_property": ["Our DFT code, r²SCAN single point with Bader charges (9 atoms, 624 k-points, spin-polarised): 50 s on 16 vCPUs (AMD EPYC)."]}}